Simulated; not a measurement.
{"formula": "Pd2HfIn", "space_group": "Fm-3m", "property": "surface energy and work function", "of": {"face": "(1 1 0)", "termination": "Pd2HfIn, with Pd2HfIn at 2.31 Å beneath it as cut"}, "method": {"name": "r²SCAN on a slab", "program": "dft", "known_error": "In our r²SCAN tests, work functions were 0.2 eV too low on average and up to 0.7 (37 faces of 16 crystals), and five elements' mean surface energies within 21% of measurement; compounds' are untested."}, "notes": ["The surface stress is rough: in our test on one face of a metal, it went from 0.8 to 1.9 N/m with the mesh and the thickness.", "The cut breaks 13.2 Hf–In (3.27 Å), 13.2 Pd–Hf (2.83 Å), 13.2 Pd–In (2.83 Å) and 13.2 Pd–Pd (3.27 Å) bonds per nm², for the two new faces together.", "The slab is bare and stoichiometric. A learned potential (PET-OMat) chose its cut and starting positions, from which r²SCAN relaxed it. A reconstruction may have been missed, and no other thickness was tried.", "The values leave out spin–orbit coupling."], "values": {"surface_energy_J_per_m2": 1.47, "work_function_eV": 4.24, "tensile_surface_stress_averaged_over_directions_N_per_m": 2.5, "outer_atoms_move_out_from_slab_middle_A": {"Pd": -0.12, "Hf": -0.07, "In": 0.14}}, "structure": {"cell": {"a": 6.546}, "sites": [["Pd", "8c", 0.25, 0.25, 0.25], ["Hf", "4a", 0, 0, 0], ["In", "4b", 0.5, 0.5, 0.5]], "relaxed_in": "r²SCAN", "starting_structure": "a calculated one from the Materials Cloud three-dimensional crystals database, as copied in the data set Massive Atomic Diversity", "slab": {"atoms": 28, "thickness_A": 16.2, "surface_cell": {"a": 4.63, "b": 6.55, "gamma": 90.0}}}, "ground_state": {"method": "r²SCAN", "program": "dft", "energy_above_hull_meV_per_atom": 0, "magnetic_order": "none"}, "run_times": {"this_property": ["The learned potential PET-OMat, first guess at the structure, which DFT may not use (4 atoms): 9 s on 4 vCPUs (AMD EPYC).", "The learned potential PET-OMat, screening and relaxations of candidate slabs, 3 runs (at most 112 atoms): from 20 s (1 face) to 68 s (8 faces) on 16 vCPUs, summing to 2.2 min.", "r²SCAN relaxation in a fixed cell, 5 runs (cell with vacuum): from 15 s (16 atoms, 64 k-points, 5 steps) to 1.9 min (40 atoms, 36 k-points, 5 steps) on 16 vCPUs (AMD EPYC), summing to 5.2 min.", "r²SCAN single point, 5 runs: from 29 s (20 atoms, 144 k-points, cell with vacuum) to 98 s (40 atoms, 81 k-points, cell with vacuum) on 16 vCPUs (AMD EPYC), summing to 5.4 min.", "r²SCAN single point, 5 runs: from 44 s (4 atoms, 2,592 k-points) to 77 s (4 atoms, 3,132 k-points) on 4 vCPUs (AMD EPYC), summing to 5.0 min.", "Together these used 3.8 vCPU-hours.", "These runs were for 5 cuts of its faces together."]}}